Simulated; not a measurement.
{"formula": "Rb3NaTh3S8", "space_group": "R-3m", "property": "band gap", "method": {"name": "HSE06, without phonons or spin–orbit coupling, but for the values that name the coupling", "program": "dft", "known_error": "In our tests on 150 semiconductors to which it gave 1 to 4 eV, HSE06 missed the measured gap by 0.3 eV on average, and was up to about 1 eV too narrow in ionic ones."}, "notes": ["The change that spin–orbit coupling makes to the gap is from HSE06 made self-consistent with it.", "Coordinates of k are in the reciprocal axes of the conventional cell."], "structure": {"cell": {"a": 8.359, "c": 22.788}, "sites": [["Rb", "9d", 0.5, 0, 0.5], ["Na", "3a", 0, 0, 0], ["Th", "9e", 0.5, 0, 0], ["S", "6c", 0, 0, 0.2659], ["S", "18h", 0.1578, 0.8422, 0.6026]], "relaxed_in": "r²SCAN+rVV10", "starting_structure": "a calculated one from the Alexandria database"}, "values": {"band_gap_eV": 3.1, "gap_type": "indirect", "valence_top_at": "zone-boundary point k = (0, 0.5, 1)", "conduction_bottom_at": "Γ", "least_direct_gap_eV": 3.19, "least_direct_gap_at": "zone-boundary point k = (0, 0.5, 1)", "band_gap_with_spin_orbit_eV": 3.1, "least_direct_gap_with_spin_orbit_eV": 3.19}, "ground_state": {"method": "r²SCAN+rVV10", "program": "dft", "energy_above_hull_meV_per_atom": 73, "band_gap_eV": 2.6, "band_gap_with_spin_orbit_eV": 2.6, "magnetic_order": "none"}, "run_times": {"this_property": ["HSE06 single point with band energies (15 atoms, 25 k-points, bands at 3 k-points): 33 s on 16 vCPUs (Intel Xeon).", "HSE06 single point (15 atoms, 2×2×2 k-mesh): 13 s on 16 vCPUs (Intel Xeon).", "HSE06+SOC single point (15 atoms, 2×2×2 k-mesh): 72 s on 16 vCPUs (Intel Xeon).", "Together these used 31 vCPU-minutes."]}}